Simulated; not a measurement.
{"formula": "Ni4Ta2O9", "space_group": "P-3c1", "property": "phonon spectrum", "method": {"name": "harmonic phonons by finite displacements in r²SCAN+U", "program": "The DFT code for the forces and phonopy 4.13 for the interpolation, with our own scripts for the force constants and sums", "known_error": "In our tests of r²SCAN on magnetic insulators, mostly with a U, the highest optical frequency at Γ, without any longitudinal shift, was typically 1% from the measured one and at worst 35% (17 crystals), and the entropy, which lacks the spins' part, up to 22% too low (4)."}, "notes": ["The force constants are from frozen waves at 4 distinct wavevectors, on a superlattice that is at least 10 Å across.", "The LO–TO splitting is from Born charges and ε∞ found by perturbation theory with PBEsol+U, on the crystal as relaxed in PBEsol+U, with a U of 6.2 eV on Ni, so the longitudinal modes and the highest frequency are less sure than the rest.", "The sums over the modes are given whether or not the crystal survives to each temperature, and leave out anharmonicity, thermal expansion and the spins' part.", "An instability between the calculated wavevectors could be missed, as could a weak one to a uniform strain.", "The Debye temperature is that of a Debye spectrum with the same mean frequency, and can lie far from the usual one, which rests on the sound waves.", "The dispersion's lines are in the reciprocal axes of the conventional cell, and run from Γ up to the wave that doubles the primitive cell. A point with * is interpolated, which is least sure for the lowest branches, and can make a real mode imaginary. At ζ = 0 the longitudinal modes have their shift for that direction.", "The values leave out spin–orbit coupling.", "The remaining notes are on the crystal's structure and ground state.", "In our tests on oxides of divalent Mn or Ni, the gap in r²SCAN with a U was mostly too narrow, by up to 1.8 eV.", "r²SCAN+U can choose the wrong magnetic order, or give one to a crystal that really has none."], "structure": {"cell": {"a": 5.105, "c": 14.093}, "sites": [["Ni", "4d", "1/3", "2/3", 0.0121], ["Ni", "4d", "1/3", "2/3", 0.3139], ["Ta", "4c", 0, 0, 0.1433], ["O", "6f", 0.2907, 0, 0.25], ["O", "12g", 0.0228, 0.3458, 0.9161]], "relaxed_in": "r²SCAN+U (U = 2.4 eV on Ni)", "starting_structure": "a calculated one from the Alexandria database"}, "values": {"has_imaginary_modes": false, "highest_frequency_cm-1": 801, "optical_frequencies_at_gamma_cm-1": [62, 62, 77, 77, 106, 106, 121, 156, 157, 162, 163, 174, 174, 177, 192, 192, 203, 204, 204, 205, 220, 220, 227, 227, 233, 233, 243, 243, 245, 250, 250, 252, 274, 274, 281, 282, 282, 286, 286, 291, 291, 301, 344, 344, 350, 358, 358, 363, 372, 372, 373, 383, 383, 393, 393, 394, 394, 408, 408, 441, 452, 461, 461, 462, 462, 464, 468, 566, 566, 566, 567, 567, 614, 614, 615, 615, 625, 625, 639, 639, 641, 641, 667, 750, 787, 796, 801], "frequencies_at_zone_boundary_cm-1": {"A": [35, 35, 35, 35, 72, 72, 96, 96, 96, 96, 158, 158, 164, 164, 181, 181, 181, 181, 199, 199, 213, 213, 216, 216, 216, 216, 229, 229, 229, 229, 247, 247, 247, 247, 273, 273, 276, 276, 276, 276, 290, 290, 290, 290, 350, 350, 350, 350, 354, 354, 377, 377, 380, 380, 380, 380, 389, 389, 404, 404, 404, 404, 450, 450, 462, 462, 462, 462, 480, 480, 567, 567, 567, 567, 614, 614, 614, 614, 625, 625, 640, 640, 640, 640, 667, 667, 784, 784, 799, 799], "M": [87, 89, 95, 98, 98, 107, 108, 113, 114, 140, 140, 145, 152, 159, 163, 166, 170, 179, 182, 193, 194, 195, 196, 209, 218, 220, 222, 224, 232, 239, 239, 252, 258, 265, 265, 272, 274, 276, 285, 285, 291, 294, 300, 303, 316, 322, 327, 334, 345, 352, 358, 358, 359, 384, 386, 391, 394, 402, 406, 415, 419, 422, 429, 440, 449, 451, 471, 472, 482, 484, 529, 531, 571, 572, 580, 584, 597, 602, 625, 630, 633, 641, 675, 676, 740, 747, 760, 760, 777, 778], "L": [90, 90, 96, 96, 103, 103, 106, 106, 128, 128, 144, 144, 156, 156, 162, 162, 175, 175, 188, 188, 195, 195, 201, 201, 217, 217, 225, 225, 239, 239, 246, 246, 258, 258, 269, 269, 274, 274, 288, 288, 296, 296, 304, 304, 310, 310, 331, 331, 348, 348, 359, 359, 372, 372, 389, 389, 399, 399, 411, 411, 420, 420, 433, 433, 451, 451, 471, 471, 484, 484, 529, 529, 572, 572, 583, 583, 598, 598, 627, 627, 638, 638, 676, 676, 744, 744, 760, 760, 777, 777]}, "dispersion_cm-1": {"(ζ, 0, 0)": {"ζ = 0": [0, 0, 0, 62, 63, 77, 77, 106, 106, 121, 156, 157, 162, 163, 174, 174, 177, 192, 192, 203, 204, 204, 205, 220, 220, 227, 227, 233, 233, 243, 243, 245, 250, 250, 252, 274, 274, 281, 282, 286, 286, 286, 291, 301, 305, 344, 344, 350, 358, 363, 372, 372, 373, 379, 383, 383, 393, 393, 393, 408, 408, 424, 441, 452, 461, 462, 462, 464, 468, 507, 566, 566, 566, 567, 567, 614, 614, 615, 625, 625, 639, 639, 641, 641, 667, 739, 750, 787, 796, 801], "ζ = 1/4*": [52, 57, 73, 85, 93, 98, 102, 104, 112, 123, 152, 159, 161, 163, 166, 172, 179, 180, 183, 191, 197, 200, 205, 208, 211, 220, 224, 235, 237, 239, 245, 247, 255, 257, 260, 266, 276, 279, 283, 288, 288, 290, 299, 304, 313, 324, 337, 344, 350, 357, 358, 364, 367, 371, 385, 386, 396, 404, 407, 412, 425, 429, 436, 440, 448, 450, 466, 466, 506, 508, 528, 532, 562, 563, 586, 587, 607, 610, 618, 622, 640, 640, 657, 658, 723, 742, 756, 779, 781, 792], "ζ = 1/2": [87, 89, 95, 98, 98, 107, 108, 113, 114, 140, 140, 145, 152, 159, 163, 166, 170, 179, 182, 193, 194, 195, 196, 209, 218, 220, 222, 224, 232, 239, 239, 252, 258, 265, 265, 272, 274, 276, 285, 285, 291, 294, 300, 303, 316, 322, 327, 334, 345, 352, 358, 358, 359, 384, 386, 391, 394, 402, 406, 415, 419, 422, 429, 440, 449, 451, 471, 472, 482, 484, 529, 531, 571, 572, 580, 584, 597, 602, 625, 630, 633, 641, 675, 676, 740, 747, 760, 760, 777, 778]}, "(ζ, ζ, 0)": {"ζ = 0": [0, 0, 0, 62, 63, 77, 77, 106, 106, 121, 156, 157, 162, 163, 174, 174, 177, 192, 192, 203, 204, 204, 205, 220, 220, 227, 227, 233, 233, 243, 243, 245, 250, 250, 252, 274, 274, 281, 282, 286, 286, 286, 291, 301, 305, 344, 344, 350, 358, 363, 372, 372, 373, 379, 383, 383, 393, 393, 393, 408, 408, 424, 441, 452, 461, 462, 462, 464, 468, 507, 566, 566, 566, 567, 567, 614, 614, 615, 625, 625, 639, 639, 641, 641, 667, 739, 750, 787, 796, 801], "ζ = 1/3*": [94, 94, 96, 96, 105, 112, 118, 118, 122, 122, 139, 144, 148, 148, 151, 151, 158, 168, 184, 190, 190, 198, 204, 204, 228, 228, 234, 234, 240, 240, 248, 250, 250, 251, 253, 273, 276, 276, 280, 290, 290, 298, 298, 303, 317, 322, 322, 333, 341, 355, 364, 372, 375, 375, 396, 397, 397, 398, 415, 415, 425, 425, 436, 436, 439, 439, 476, 481, 481, 484, 485, 485, 583, 583, 589, 590, 590, 592, 628, 628, 630, 630, 715, 715, 720, 720, 757, 764, 774, 779], "ζ = 1/2": [87, 89, 95, 98, 98, 107, 108, 113, 114, 140, 140, 145, 152, 159, 163, 166, 170, 179, 182, 193, 194, 195, 196, 209, 218, 220, 222, 224, 232, 239, 239, 252, 258, 265, 265, 272, 274, 276, 285, 285, 291, 294, 300, 303, 316, 322, 327, 334, 345, 352, 358, 358, 359, 384, 386, 391, 394, 402, 406, 415, 419, 422, 429, 440, 449, 451, 471, 472, 482, 484, 529, 531, 571, 572, 580, 584, 597, 602, 625, 630, 633, 641, 675, 676, 740, 747, 760, 760, 777, 778]}, "(0, 0, ζ)": {"ζ = 0": [0, 0, 0, 62, 62, 77, 77, 106, 106, 121, 156, 158, 162, 163, 174, 174, 177, 192, 192, 203, 204, 204, 205, 220, 220, 227, 227, 233, 233, 243, 243, 245, 250, 250, 252, 274, 274, 281, 282, 282, 286, 286, 291, 291, 344, 344, 350, 358, 358, 363, 369, 372, 372, 383, 383, 391, 393, 393, 393, 393, 408, 408, 441, 461, 461, 462, 462, 464, 468, 484, 566, 566, 567, 567, 614, 614, 615, 615, 625, 625, 639, 639, 641, 641, 662, 667, 780, 787, 796, 801], "ζ = 1/4*": [18, 18, 37, 52, 52, 85, 85, 103, 103, 104, 158, 158, 164, 164, 176, 176, 185, 188, 188, 204, 204, 209, 209, 220, 220, 227, 227, 231, 232, 232, 244, 244, 249, 249, 263, 274, 274, 279, 280, 280, 288, 288, 291, 291, 346, 346, 351, 355, 355, 359, 372, 375, 375, 380, 386, 387, 387, 391, 399, 399, 407, 407, 443, 458, 461, 461, 462, 462, 475, 483, 567, 567, 567, 567, 614, 614, 615, 615, 625, 625, 640, 640, 640, 640, 664, 668, 781, 786, 797, 801], "ζ = 1/2": [35, 35, 35, 35, 72, 72, 96, 96, 96, 96, 158, 158, 164, 164, 181, 181, 181, 181, 199, 199, 213, 213, 216, 216, 216, 216, 229, 229, 229, 229, 247, 247, 247, 247, 273, 273, 276, 276, 276, 276, 290, 290, 290, 290, 350, 350, 350, 350, 354, 354, 377, 377, 380, 380, 380, 380, 389, 389, 404, 404, 404, 404, 450, 450, 462, 462, 462, 462, 480, 480, 567, 567, 567, 567, 614, 614, 614, 614, 625, 625, 640, 640, 640, 640, 667, 667, 784, 784, 799, 799]}}, "density_of_states": {"bin_width_cm-1": 50, "percent_of_modes": [0, 5, 7, 12, 11, 12, 7, 9, 9, 5, 3, 6, 6, 2, 2, 4, 0]}, "mean_frequency_cm-1": 356, "mean_frequency_by_element_cm-1": {"Ni": 217, "Ta": 175, "O": 458}, "debye_temperature_of_the_mean_frequency_K": 683, "widest_gap_cm-1": 0, "zero_point_energy_meV_per_atom": 66.2, "vibrational_free_energy_meV_per_atom": {"50 K": 66, "100 K": 65, "200 K": 56, "298 K": 41, "600 K": -44, "1000 K": -212}, "vibrational_entropy_J_per_K_mol_atoms": {"50 K": 1.0, "100 K": 4.2, "200 K": 12.0, "298 K": 18.9, "600 K": 33.9, "1000 K": 46.1}, "isochoric_heat_capacity_J_per_K_mol_atoms": {"50 K": 2.4, "100 K": 7.5, "200 K": 15.2, "298 K": 19.2, "600 K": 23.2, "1000 K": 24.3}, "isochoric_specific_heat_at_298_K_J_per_g_K": 0.388, "mean_on_site_force_constant_N_per_m": {"Ni": 184, "Ta": 525, "O": 224}, "rms_displacement_along_one_axis_at_298_K_Å": {"Ni": 0.067, "Ta": 0.059, "O": 0.073}, "rms_displacement_along_one_axis_at_0_K_Å": {"Ni": 0.039, "Ta": 0.028, "O": 0.053}, "rms_displacement_by_axis_at_298_K_Å": {"Ni": {"c": 0.07, "perpendicular to c": 0.066}, "Ta": {"c": 0.053, "perpendicular to c": 0.062}, "O": {"c": 0.076, "perpendicular to c": 0.071}}}, "ground_state": {"method": "r²SCAN+U", "program": "dft", "energy_above_hull_meV_per_atom": 17, "magnetic_order": "antiferromagnetic"}, "notes_on_the_results": {"notes": ["The optical frequencies at Γ are without the shift of the longitudinal modes, which takes none above the highest.", "The zone's boundary is listed only where a wave doubles the cell. The softest mode there has 52% of its kinetic energy on Ta, 30% on Ni and 18% on O, and moves the atoms mostly perpendicular to c.", "The spectrum has no gap wider than 6 cm⁻¹.", "The forces are those of its calculated antiferromagnetic order at 0 K."]}, "run_times": {"this_property": ["r²SCAN+U single point, 71 runs (spin-polarised): from 29 s (30 atoms, 72 k-points) to 2.3 min (60 atoms, 36 k-points) on 16 vCPUs, summing to 1.8 h.", "PBEsol+U single point (30 atoms, 36 k-points, spin-polarised): 23 s on 4 vCPUs (AMD EPYC).", "PBEsol+U single point (30 atoms, 144 k-points, spin-polarised): 21 s on 16 vCPUs (AMD EPYC).", "PBEsol+U relaxation (30 atoms, 36 k-points, spin-polarised, 6 steps): 22 s on 16 vCPUs (AMD EPYC).", "PBEsol+U single point with band energies, 3 runs (30 atoms, 144 k-points, spin-polarised): from 33 s (bands at 25 k-points) to 42 s (bands at 49 k-points) on 16 vCPUs (AMD EPYC), summing to 1.9 min.", "PBEsol+U DFPT permittivity and Born charges with their ground state (30 atoms, 36 k-points, further k-points of its own for the field's response, spin-polarised): 56 s on 16 vCPUs (AMD EPYC).", "phonopy, phonon spectrum and thermal properties from given force constants (30 atoms): 10 s on 4 vCPUs (AMD EPYC).", "phonopy, phonon density of states from given force constants (30 atoms): 5 s on 4 vCPUs (AMD EPYC).", "phonopy, phonon dispersion from given force constants (30 atoms): 2 s on 4 vCPUs (AMD EPYC).", "Together these used 30 vCPU-hours."]}}